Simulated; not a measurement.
{"formula": "MgNi2In", "space_group": "Fm-3m", "property": "surface energy and work function", "of": {"face": "(1 1 1)", "terminations": ["Mg, with Ni at 0.88 Å beneath it as cut", "Ni, with In at 0.88 Å beneath it as cut"]}, "method": {"name": "r²SCAN on a slab", "program": "dft", "known_error": "In our r²SCAN tests, work functions were 0.2 eV too low on average and up to 0.7 (37 faces of 16 crystals), and five elements' mean surface energies within 21% of measurement; compounds' are untested."}, "notes": ["The slab has no spin, so any moment that Ni would take up at the face is left out.", "The surface stress is rough: in our test on one face of a metal, it went from 0.8 to 1.9 N/m with the mesh and the thickness.", "The cut breaks 24.7 Mg–Ni (2.65 Å), 18.5 Mg–In (3.06 Å), 18.5 Ni–Ni (3.06 Å) and 12.3 Ni–In (2.65 Å) bonds per nm², for the two new faces together.", "The slab's two sides differ, so its energy and stress are their means, and any pair of numbers is in the order of the terminations.", "The slab is bare and stoichiometric. A learned potential (PET-OMat) chose its cut and starting positions, from which r²SCAN relaxed it, with its middle held. A reconstruction may have been missed, and no other thickness was tried."], "structure": {"cell": {"a": 6.118}, "sites": [["Mg", "4a", 0, 0, 0], ["Ni", "8c", 0.25, 0.25, 0.25], ["In", "4b", 0.5, 0.5, 0.5]], "relaxed_in": "r²SCAN", "starting_structure": "a calculated one from the Materials Project", "slab": {"atoms": 16, "thickness_A": 14.1, "surface_cell": {"a": 4.33, "b": 4.33, "gamma": 120.0}}}, "values": {"mean_surface_energy_J_per_m2": 1.51, "work_function_eV": [3.39, 4.5], "mean_tensile_surface_stress_averaged_over_directions_N_per_m": 1.4, "outer_atoms_move_out_from_slab_middle_A": [{"Mg": -0.02}, {"Ni": -0.37}]}, "ground_state": {"method": "r²SCAN", "program": "dft", "energy_above_hull_meV_per_atom": 15, "magnetic_order": "none"}, "notes_on_the_results": {"notes": ["Another cut of this face gives 1.56 J/m²."]}, "run_times": {"this_property": ["The learned potential PET-OMat, first guess at the structure, which DFT may not use (4 atoms): 10 s on 4 vCPUs (Intel Xeon).", "The learned potential PET-OMat, screening and relaxations of candidate slabs, 3 runs (at most 112 atoms): from 18 s (1 face) to 75 s (8 faces) on 16 vCPUs (Intel Xeon), summing to 1.9 min.", "r²SCAN relaxation in a fixed cell, 5 runs (cell with vacuum, 4 steps): from 11 s (16 atoms, 81 k-points) to 39 s (40 atoms, 45 k-points) on 16 vCPUs (AMD EPYC), summing to 2.2 min.", "r²SCAN single point, 6 runs: from 19 s (20 atoms, 169 k-points, cell with vacuum) to 60 s (40 atoms, 91 k-points, cell with vacuum) on 16 vCPUs (AMD EPYC), summing to 3.6 min.", "r²SCAN single point, 4 runs: from 19 s (4 atoms, 3,211 k-points) to 91 s (4 atoms, 3,510 k-points) on 4 vCPUs, summing to 2.8 min.", "Together these used 2.3 vCPU-hours.", "These runs were for 5 cuts of its faces together."]}}